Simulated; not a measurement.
{"formula": "CaTi2O5", "space_group": "Cmcm", "property": "refractive index and optical absorption", "method": {"name": "r²SCAN by independent particles, moved to HSE06's gap, without excitons, local fields, phonons or spin–orbit coupling", "program": "dft", "known_error": "In our tests on 54 crystals with direct gaps over 1.2 eV, it missed the refractive index measured below the gap by 3% on average, while Abbe numbers were about a quarter too high, and absorption near the edge was often only half the measured."}, "notes": ["The onsets share the error of HSE06's gap. In our tests on 35 oxides of early transition metals to which it gave over 4 eV, HSE06's gap was always wider than the measured one, mostly an edge of absorption, by 1.0 eV on average.", "The remaining notes are on the crystal's structure and ground state.", "In a wide-gap oxide of Ti, V, Nb, Ta, Mo or W, the gap in r²SCAN is typically 0 to 15% below the measured edge of absorption, by our tests."], "values": {"refractive_index_at_long_wavelengths": 2.09, "electronic_permittivity": 4.35, "refractive_index_at_589_nm": 2.15, "refractive_index_at_589_nm_by_polarisation": {"along a": 2.17, "along b": 2.17, "along c": 2.11}, "birefringence_at_long_wavelengths": 0.067, "birefringence_at_589_nm": 0.066, "abbe_number": 24, "onset_of_direct_absorption_at_1_per_μm_eV": 4.75, "onset_above_band_gap_eV": 0.34, "onset_of_direct_absorption_at_10_per_μm_eV": 4.82, "direct_absorption_at_589_nm_per_μm": 0, "efficiency_of_an_ideal_solar_cell_0.5_μm_thick_by_direct_absorption_percent": 0.0}, "structure": {"cell": {"a": 3.682, "b": 10.386, "c": 10.536}, "sites": [["Ca", "4c", 0, 0.1997, 0.25], ["Ti", "8f", 0, 0.1238, 0.5665], ["O", "4c", 0, 0.8196, 0.25], ["O", "8f", 0, 0.0449, 0.105], ["O", "8f", 0, 0.3174, 0.0553]], "relaxed_in": "r²SCAN", "starting_structure": "a calculated one from the Open Quantum Materials Database"}, "ground_state": {"method": "r²SCAN", "program": "dft", "energy_above_hull_meV_per_atom": 74, "magnetic_order": "none"}, "notes_on_the_results": {"notes": ["Every transition is moved up by 1.18 eV, which makes the least direct gap 4.43 eV, as in HSE06. The band gap in HSE06 is 4.41 eV, and without phonons nothing is absorbed between the two.", "The transition across r²SCAN's least direct gap, at Γ, is forbidden or nearly so: its Kane energy 2|p|²/m is under 0.01 eV. The first transition at that point whose mean Kane energy is 1 eV or more lies 0.35 eV higher.", "Direct absorption that is under 1 per μm, but can still matter in a thick piece, begins at the least direct gap of 4.43 eV.", "Some polarisation reaches 1 per μm at 4.65 eV, and at 4.88 eV all of them do, a spread of 0.23 eV. By axis, it is first reached at 4.65 eV along a, 4.88 eV along b and 4.74 eV along c.", "Up to 11 eV, the mean ε₂, smoothed by 0.1 eV, has peaks of 6.3 at 6.2 eV, 6.1 at 8.0 eV and 4.9 at 9.4 eV.", "The remaining notes are on the crystal's structure and ground state.", "The crystal lies 74 meV per atom above another structure of this formula, one built by analogy with a form of CaGe₂O₅, in space group Pbam."]}, "run_times": {"this_property": ["HSE06 single point with band energies (16 atoms, 24 k-points, bands at 4 k-points): 17 s on 16 vCPUs (AMD EPYC).", "r²SCAN single point with independent-particle optics (16 atoms, 80 k-points, 40-point k-mesh for the optics, 140 bands, k·p interpolation between the k-points): 83 s on 4 vCPUs (AMD EPYC).", "r²SCAN single point with independent-particle optics (16 atoms, 80 k-points, 1 k-point for the optics, 55 empty bands): 21 s on 4 vCPUs (AMD EPYC).", "Together these used 11 vCPU-minutes."]}}